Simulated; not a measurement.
{"formula": "RbAgPuTeSe2", "space_group": "P2_1/m", "property": "relaxed structure and formation energy", "method": {"name": "r²SCAN+rVV10", "program": "dft", "known_error": "On compounds of Pa to Cm in our tests, with or without rVV10, it missed over 50 measured formation enthalpies by 0.07 to 0.08 eV per atom and 147 volumes by 2.2% on average. Its competing phases and elements may have used any of our builds. Put on one zero, their energies agreed within 0.13 meV per atom in nine of ten, but about one magnetic run in fifty ended in another state."}, "notes": ["The values with spin–orbit coupling rest on a further run, with no atom moved and the spins started along c. All the others leave it out. With Pa to Cm we haven't tested the coupling's effect on the formation energy against measurement, and it can differ much between functionals and between programs.", "The hull is built from a list of measured and predicted phases of these elements, in the same method. Most of those were relaxed by a learned potential and then loosely by DFT, which in a few left the potential's cell as it was.", "In our tests the cohesive energies of 22 transition metals missed by 0.4 eV per atom on average, and a compound carries its elements' errors in proportion.", "In our tests the cohesive energies of Th to Cm missed by up to 1 eV per atom.", "The density takes Pu's mass number as 244.", "The states at the Fermi level are averaged over about 0.1 eV.", "A label such as Se1 counts that element's sites, in the structure's order.", "Our list of phases has no other structure of this formula, so none was compared.", "A partly filled 5f shell has several states in r²SCAN, and a calculation can end in one that is up to 0.1 eV per atom above the lowest, with another gap and another ranking of the magnetic orders. In our tests, r²SCAN's volumes for metals with moments on plutonium ran from 6% too small to 10% too large.", "The moments on plutonium are the spins alone, without the orbital moment, which opposes the spin and is usually as large or larger. The real moments on plutonium, and their order, may be quite different, and in many such metals they vanish. With five 5f electrons plutonium's real moment is about 1 μB at most, and with six it is zero, so a larger spin here doesn't mean a larger real moment.", "Plutonium has no stable isotope, so this crystal is radioactive.", "DFT can miss strong correlation in the 5f bands of plutonium, so the real states at the Fermi level may be quite different.", "r²SCAN+rVV10 can give a metal moments that are too large, or that the real one lacks, and can choose the wrong order."], "caution": "Some of these results are doubtful; see the notes after them.", "values": {"formation_energy_eV_per_atom": -1.22, "energy_above_hull_meV_per_atom": 19, "cohesive_energy_eV_per_atom": 3.82, "band_gap_eV": 0.0, "states_at_fermi_level_per_eV_per_atom": 0.44, "unenhanced_sommerfeld_coefficient_mJ_per_K2_per_mol_of_atoms": 1.04, "density_g_per_cm3": 6.47, "volume_Å3_per_atom": 30.94, "magnetic_order": "ferromagnetic", "kind_of_order_is_decided_in_this_method": false, "net_moment_μB_per_formula_unit": 4.24, "formation_energy_with_spin_orbit_eV_per_atom": -1.227, "band_gap_with_spin_orbit_eV": 0.0, "states_at_fermi_level_with_spin_orbit_per_eV_per_atom": 0.52, "dimensions_of_bonding": 3, "is_polar": false, "nearest_neighbours_Å": {"Ag–Se": 2.69, "Ag–Te": 2.82, "Pu–Se": 2.84, "Rb–Se": 3.44}, "neighbours": {"Rb": "5 Se (2 at 3.44, 2 at 3.47 and 1 at 3.59 Å) and 2 Te at 3.71 Å", "Ag": "1 Se at 2.69 Å, 3 Te (2 at 2.82 and 1 at 2.88 Å) and 2 Ag at 2.89 Å [AgSeTe₃ tetrahedron, angles 98 to 119°]", "Pu": "5 Se (2 at 2.84, 1 at 2.85 and 2 at 2.88 Å) and 1 Te at 3.07 Å [PuSe₅Te octahedron, angles 84 to 97°]", "Te": "3 Ag (2 at 2.82 and 1 at 2.88 Å), 1 Pu at 3.07 Å and 2 Rb at 3.71 Å", "Se1": "1 Ag at 2.69 Å, 2 Pu at 2.84 Å and 3 Rb (2 at 3.47 and 1 at 3.59 Å)", "Se2": "3 Pu (1 at 2.85 and 2 at 2.88 Å) and 2 Rb at 3.44 Å"}, "shortest_distances_of_other_pairs_Å": {"Ag–Pu": 3.58}, "lowest_mixture_of_other_formulas": [{"formula": "RbPuSe2", "space_group": "R-3m", "share_of_atoms": 0.381, "formation_energy_eV_per_atom": -1.82, "structure_is_by_analogy": true}, {"formula": "RbAg3Te2", "space_group": "C2/m", "share_of_atoms": 0.286, "formation_energy_eV_per_atom": -0.451, "structure_is_from": "the Materials Project"}, {"formula": "RbAgPuSe3", "space_group": "Cmcm", "share_of_atoms": 0.143, "formation_energy_eV_per_atom": -1.309, "structure_is_by_analogy": true}, {"formula": "Pu2Se3", "space_group": "Pnma", "share_of_atoms": 0.119, "formation_energy_eV_per_atom": -1.929, "structure_is_from": "the Materials Project"}, {"formula": "Te", "share_of_atoms": 0.071}], "energy_above_that_mixture_meV_per_atom": 19}, "structure": {"cell": {"a": 8.962, "b": 4.257, "c": 10.232, "beta": 107.96}, "sites": [["Rb", "2e", 0.2019, 0.25, 0.2294], ["Ag", "2e", 0.0775, 0.25, 0.591], ["Pu", "2e", 0.6752, 0.25, 0.1498], ["Te", "2e", 0.7433, 0.25, 0.4625], ["Se", "2e", 0.1199, 0.25, 0.8626], ["Se", "2e", 0.5431, 0.25, 0.8583]], "relaxed_in": "r²SCAN+rVV10", "before_relaxation": {"source": "a calculated one from the Open Quantum Materials Database", "space_group": "P2_1/m", "cell": {"a": 8.962, "b": 4.229, "c": 10.696, "beta": 110.19}, "sites": [["Rb", "2e", 0.228, 0.25, 0.2493], ["Ag", "2e", 0.0736, 0.25, 0.5989], ["Pu", "2e", 0.6812, 0.25, 0.1459], ["Te", "2e", 0.7371, 0.25, 0.4473], ["Se", "2e", 0.108, 0.25, 0.8592], ["Se", "2e", 0.5394, 0.25, 0.8653]]}}, "notes_on_the_results": {"notes": ["DFT reaches this structure both by itself and after a learned potential has taken the relaxation's first steps. No distortion of lower symmetry was looked for, except any that an order of spins or orbitals brings, so the crystal may be unstable against one.", "Through its 3 Te and 1 Se, Ag shares edges with 2 Ag and 2 Pu, and corners with 2 Ag (Ag–Te–Ag 98°) and 1 Pu. Through its 1 Te and 5 Se, Pu shares edges with 2 Ag and 4 Pu, and a corner with 1 Ag. That count leaves out Rb.", "The formation energy is relative to bcc Rb, fcc Ag, distorted δ-Pu (not its usual form, antiferromagnetic in r²SCAN+rVV10, unlike the real metal), trigonal Te and trigonal Se.", "The magnetic order is undecided, since the lowest states are too close to rank with confidence.", "Relaxing the crystal in its magnetic order failed or led to another order, so its structure is not its own minimum.", "A distortion to a lower symmetry shifts atoms by up to 0.03 Å, which is averaged out in the structure that is given. Before that averaging, half of Pu has 5 Se at 2.84 to 2.89 Å and half has 5 Se at 2.83 to 2.87 Å."]}, "run_times": {"relaxation_and_ground_state": ["The learned potential PET-OMat, first guess at the structure, which DFT may not use (12 atoms): 13 s on 4 vCPUs (AMD EPYC).", "r²SCAN+rVV10 single point, 2 runs (12 atoms, spin-polarised): 2.0 min (24 k-points) and 2.1 min (30 k-points) on 4 vCPUs (Intel Xeon).", "r²SCAN+rVV10 single point, 19 runs (spin-polarised): from 73 s (12 atoms, 120 k-points, light settings) to 34 min (48 atoms, 36 k-points, light settings) on 16 vCPUs (Intel Xeon), summing to 2.1 h.", "r²SCAN+rVV10 single point, 4 runs (spin-polarised): from 8.7 min (12 atoms, 240 k-points) to 1.9 h (48 atoms, 36 k-points, light settings) on 32 vCPUs (Intel Xeon), summing to 4.1 h.", "r²SCAN+rVV10 relaxation, 4 runs (spin-polarised): from 5.6 min (12 atoms, 48 k-points, 8 steps) to 71 min (24 atoms, 192 k-points, 10 steps) on 16 vCPUs (Intel Xeon), summing to 99 min.", "r²SCAN+rVV10 relaxation (48 atoms, 36 k-points, spin-polarised, 5 steps): 3.1 h on 32 vCPUs (Intel Xeon).", "r²SCAN+rVV10 relaxation, with its SCF unconverged (48 atoms, 36 k-points, spin-polarised): 64 min on 16 vCPUs (Intel Xeon).", "r²SCAN+rVV10 relaxation, unfinished (48 atoms, 36 k-points, spin-polarised): 8.1 h on 16 vCPUs (Intel Xeon).", "r²SCAN+rVV10 single point, with its SCF unconverged (48 atoms, 36 k-points, spin-polarised, light settings): 75 min on 16 vCPUs (Intel Xeon).", "r²SCAN+rVV10 single point with band energies (12 atoms, 240 k-points, bands at 346 k-points, spin-polarised): 10 min on 32 vCPUs (Intel Xeon).", "r²SCAN+rVV10 single point with density of states (12 atoms, 63 k-points, 504-point k-mesh for the density of states, spin-polarised): 3.4 min on 16 vCPUs (Intel Xeon).", "r²SCAN+rVV10+SOC single point with density of states (12 atoms, 63 k-points, 504-point k-mesh for the density of states): 47 min on 16 vCPUs (Intel Xeon).", "Together these used 477 vCPU-hours."]}}